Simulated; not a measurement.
{"material": "amorphous SiO₂/largely crystalline HfO₂ with an oxide layer of 75% Sr and 25% V", "family": "dipole layers between amorphous silica and largely crystalline hafnia", "design": {"dopant": "V", "codopant": "Sr", "share": 75}, "added_cations_1e14_per_cm2": {"Sr": 5.44, "V": 1.81}, "method": "Learned potentials made this structure. NEP89 quenched the two films, and PET-MAD relaxed them, and then, with every mass set to 25 u, melted the middle of the stack at 5000 K, held it at 3200 K for 4.5 ps, cooled it to 1400 K in 9 ps and then to 100 K, and relaxed it. r²SCAN at 500 eV (PAW, Γ point, dipole correction) then relaxed it for up to 12 steps, towards 0.12 eV/Å. Atoms tagged 0 stayed where the potentials put them, and those tagged 2 moved as one body. The undoped stacks' and crystalline oxides' values were calculated beforehand in the DFT code, with the same PAW files. A threshold shift is the vacuum step of a blank, which is the same stack with a layer of HfO₂, less this stack's.", "check_against_measurements": "This method missed its check: for six elements, differences between mean shifts were 0.32 V off, where 0.25 was allowed and predicting no change gives 0.44. That supports a large change's direction, and not its size. The other quantities are unchecked. Measured with Sr alone, in other stacks: the most negative of five caps of unknown dose (Kirsch et al., Applied Physics Letters, 2008), whose shifts were 0.25 to 0.6 V in size (Sivasubramani et al., VLSI Symposium 2007). No measured shift was compared for V.", "limits": "There is no silicon channel, gate metal or fixed charge, and the layer was put at the interface by hand. The potentials have no explicit long-range electrostatics. PET-MAD's energies favour large dipoles more than r²SCAN's do, so it probably exaggerates differences between layers. The slab's free faces can set its gap. The melt's height is fixed by an assumed volume for each oxide, which the added thickness mostly repeats.", "note": "This is one small glass. Its step scatters from glass to glass by 0.6 to 1.2 V, depending on the layer, so only the mean of many is a prediction. A state's shares are as the DFT code divides it among the atoms, and another division would give other shares.", "zero_of_the_shifts": "The blank only adds HfO₂ to HfO₂, which should shift nothing, yet its vacuum step lies 0.26 ± 0.05 V from that of the stack with no layer, for an unknown cause. So the zero of these shifts is unsure by about that much, and those from the blank were mostly more negative than the measured ones.", "threshold_shift_of_all_cells_V": {"mean": -0.966, "standard_error": 0.083, "cells": 128, "mean_from_the_stack_with_no_layer": -0.702}, "r2SCAN": {"vacuum_step_hafnia_less_silica_eV": 1.596, "slab_gap_eV": 2.472, "highest_filled_state_shares": {"Si": 0.0, "O": 0.94, "Hf": 0.05, "V": 0.0, "Sr": 0.0}, "lowest_empty_state_shares": {"Si": 0.23, "O": 0.7, "Hf": 0.0, "V": 0.01, "Sr": 0.06}, "threshold_shift_V": -2.557, "largest_force_left_eV_per_angstrom": 0.097, "dopants": {"Sr": {"effective_coordination_number": 5.23, "oxygen_bond_angstrom": 2.55, "share_of_its_oxygens_on_Si": 0.56, "share_of_its_oxygens_on_Hf": 0.48}, "V": {"effective_coordination_number": 3.84, "oxygen_bond_angstrom": 1.705, "share_of_its_oxygens_on_Si": 0.25, "share_of_its_oxygens_on_Hf": 0.62}}, "Si_O_Si_bridges": 42, "oxygens_on_one_Si": 12, "O_O_bonds": 0}, "structure_from_the_learned_potentials": {"cell_angstrom": [10.5, 10.5, 29.0], "elements": "Si O Si O O Si Si O Si O O O O Si O Si O O O O Si O Si O O Si Si Si O O O O Si O O Si O O O Si O O O Si O Si O O O O O O O Si Si O O O O O O O Si Si Si O Si O O Si O O Hf Hf Hf Hf Hf O O O Hf Hf O Hf Hf O O O O O O Hf O O O O O O Hf Hf O Hf O O O O O O Hf O O O Hf O Hf O Hf Hf O O O O O Hf O Hf O O O O O Hf Hf O Hf Hf O O O O O O O O V O O O Sr O V Sr Sr Sr O O Sr O O O O O Sr", "tags": "1111001010010000000001011110000101010010101000101011001100011111111100112221222221112211211212121111121211121212221211212212121212211221211121221111111111111111111", "positions_angstrom": [[7.052, 4.695, 9.017], [4.647, 2.654, 11.816], [0.61, 1.944, 11.009], [8.647, 9.086, 11.906], [0.617, 8.298, 5.652], [5.634, 7.336, 8.332], [5.245, 4.145, 11.354], [6.863, 6.361, 8.782], [0.386, 8.096, 15.767], [8.092, 10.269, 7.728], [0.619, 5.64, 5.787], [5.065, 8.196, 9.632], [3.835, 1.949, 5.161], [0.667, 4.243, 6.617], [4.625, 6.351, 7.506], [8.202, 0.136, 6.133], [4.425, 3.103, 7.403], [7.179, 9.641, 5.321], [0.771, 4.534, 8.216], [8.822, 2.155, 8.362], [4.677, 1.736, 8.241], [5.746, 4.101, 9.768], [8.435, 2.931, 6.995], [2.74, 9.535, 9.372], [6.259, 4.604, 12.468], [2.934, 6.328, 11.604], [3.665, 1.54, 11.121], [1.352, 7.004, 6.247], [7.817, 1.752, 6.01], [5.42, 7.312, 5.16], [9.778, 3.491, 6.295], [0.336, 9.235, 14.631], [3.579, 0.453, 5.804], [7.781, 0.836, 13.085], [2.006, 3.444, 6.185], [3.853, 9.049, 10.43], [9.753, 10.49, 5.653], [1.272, 7.04, 7.881], [3.336, 7.931, 11.496], [5.799, 8.831, 5.726], [4.188, 10.454, 11.26], [2.869, 7.014, 5.699], [0.349, 9.018, 10.251], [7.788, 0.97, 8.776], [6.238, 1.427, 8.565], [0.658, 9.84, 6.149], [8.216, 4.372, 10.065], [2.009, 0.063, 5.594], [9.992, 6.071, 9.694], [0.725, 9.852, 7.758], [8.02, 0.449, 10.282], [3.769, 6.397, 17.248], [3.978, 0.544, 7.382], [3.627, 3.347, 6.007], [7.233, 0.204, 14.533], [0.85, 1.096, 9.622], [5.976, 8.555, 7.319], [4.214, 4.76, 5.408], [7.401, 4.099, 7.518], [8.101, 0.85, 15.812], [9.337, 5.816, 12.11], [3.774, 1.878, 9.554], [9.544, 4.879, 10.858], [0.965, 5.936, 9.034], [8.635, 0.197, 11.85], [4.093, 5.289, 11.29], [1.167, 10.003, 9.313], [0.045, 3.514, 10.921], [4.566, 9.791, 5.243], [4.319, 6.324, 5.903], [10.046, 1.058, 11.88], [1.925, 6.07, 10.323], [6.852, 4.366, 22.308], [9.44, 2.613, 23.407], [4.189, 9.616, 23.4], [2.78, 4.301, 18.014], [9.442, 9.613, 23.404], [8.293, 0.867, 23.832], [5.443, 6.114, 21.824], [2.721, 6.115, 22.019], [1.606, 4.366, 22.311], [5.114, 6.401, 19.752], [1.456, 4.219, 20.144], [0.215, 2.545, 19.649], [9.439, 6.112, 23.406], [5.483, 4.369, 23.783], [6.25, 6.025, 18.053], [1.46, 2.612, 18.016], [0.233, 7.868, 23.773], [3.513, 7.47, 19.908], [9.547, 1.255, 18.474], [1.606, 7.867, 22.303], [10.432, 8.643, 17.196], [8.291, 4.366, 23.835], [1.381, 5.872, 18.107], [0.232, 4.362, 23.781], [7.538, 7.002, 16.029], [1.49, 1.024, 20.154], [3.052, 6.07, 15.175], [2.828, 1.008, 18.598], [4.032, 2.639, 18.11], [6.855, 7.861, 22.305], [4.155, 4.604, 19.522], [2.718, 2.618, 22.023], [2.237, 9.734, 18.03], [8.926, 4.695, 16.934], [4.997, 8.461, 18.214], [0.194, 2.608, 21.825], [5.405, 2.737, 19.618], [7.973, 6.112, 22.013], [6.527, 7.889, 20.281], [5.44, 2.624, 21.824], [6.856, 0.866, 22.305], [2.718, 9.617, 22.012], [2.374, 7.772, 18.313], [5.482, 0.868, 23.772], [7.661, 1.082, 17.84], [5.789, 9.699, 19.577], [8.292, 7.859, 23.832], [9.412, 4.074, 19.674], [7.968, 2.618, 22.018], [3.042, 7.87, 23.83], [10.133, 6.752, 15.098], [4.189, 2.618, 23.409], [1.025, 7.715, 19.964], [1.603, 0.866, 22.305], [8.933, 6.565, 19.121], [3.042, 0.864, 23.831], [1.934, 7.56, 15.941], [0.191, 9.617, 21.819], [5.483, 7.866, 23.776], [5.564, 7.37, 16.653], [7.851, 4.904, 18.692], [3.042, 4.369, 23.84], [4.191, 6.117, 23.409], [0.178, 5.873, 19.724], [5.442, 9.612, 21.816], [6.872, 2.97, 18.114], [4.318, 0.75, 19.848], [6.607, 4.436, 20.239], [0.198, 6.111, 21.826], [2.879, 4.308, 15.933], [0.232, 0.861, 23.779], [7.965, 9.613, 22.023], [4.644, 0.196, 15.97], [5.516, 0.479, 17.404], [8.014, 4.956, 14.481], [4.55, 9.037, 15.688], [5.96, 3.584, 14.61], [6.788, 1.089, 20.046], [8.714, 5.826, 15.695], [7.026, 7.002, 13.304], [9.58, 9.12, 19.481], [8.755, 8.303, 9.576], [3.122, 0.878, 16.16], [5.731, 1.004, 14.733], [0.23, 7.901, 12.603], [7.493, 9.719, 18.463], [2.36, 6.199, 13.111], [2.141, 1.851, 11.654], [5.012, 6.279, 14.895], [7.06, 9.144, 14.467], [0.389, 0.546, 16.278]]}, "structure_after_r2SCAN": {"cell_angstrom": [10.5, 10.5, 29.0], "elements": "Si O Si O O Si Si O Si O O O O Si O Si O O O O Si O Si O O Si Si Si O O O O Si O O Si O O O Si O O O Si O Si O O O O O O O Si Si O O O O O O O Si Si Si O Si O O Si O O Hf Hf Hf Hf Hf O O O Hf Hf O Hf Hf O O O O O O Hf O O O O O O Hf Hf O Hf O O O O O O Hf O O O Hf O Hf O Hf Hf O O O O O Hf O Hf O O O O O Hf Hf O Hf Hf O O O O O O O O V O O O Sr O V Sr Sr Sr O O Sr O O O O O Sr", "tags": "1111001010010000000001011110000101010010101000101011001100011111111100112221222221112211211212121111121211121212221211212212121212211221211121221111111111111111111", "positions_angstrom": [[7.098, 4.704, 9.006], [4.603, 2.653, 11.786], [0.647, 1.889, 11.006], [8.799, 9.002, 11.729], [0.617, 8.298, 5.652], [5.634, 7.336, 8.332], [5.407, 4.038, 11.364], [6.863, 6.361, 8.782], [0.532, 7.682, 15.58], [8.092, 10.269, 7.728], [0.619, 5.64, 5.787], [5.09, 8.188, 9.628], [3.835, 1.949, 5.161], [0.667, 4.243, 6.617], [4.625, 6.351, 7.506], [8.202, 0.136, 6.133], [4.425, 3.103, 7.403], [7.179, 9.641, 5.321], [0.771, 4.534, 8.216], [8.822, 2.155, 8.362], [4.677, 1.736, 8.241], [5.848, 4.018, 9.751], [8.435, 2.931, 6.995], [2.811, 9.536, 9.316], [6.572, 4.173, 12.39], [3.146, 6.225, 11.522], [3.67, 1.502, 11.117], [1.352, 7.004, 6.247], [7.817, 1.752, 6.01], [5.42, 7.312, 5.16], [9.778, 3.491, 6.295], [0.586, 8.835, 14.445], [3.579, 0.453, 5.804], [7.794, 0.658, 12.975], [2.006, 3.444, 6.185], [3.868, 9.024, 10.423], [9.753, 10.49, 5.653], [1.272, 7.04, 7.881], [3.318, 7.873, 11.43], [5.799, 8.831, 5.726], [4.199, 10.423, 11.252], [2.869, 7.014, 5.699], [0.473, 8.961, 10.208], [7.788, 0.97, 8.776], [6.238, 1.427, 8.565], [0.658, 9.84, 6.149], [8.391, 4.473, 9.892], [2.009, 0.063, 5.594], [10.332, 6.084, 9.931], [0.725, 9.852, 7.758], [8.043, 0.42, 10.246], [3.897, 5.8, 17.006], [3.978, 0.544, 7.382], [3.627, 3.347, 6.007], [7.28, -0.195, 14.332], [0.903, 1.079, 9.598], [5.976, 8.555, 7.319], [4.214, 4.76, 5.408], [7.401, 4.099, 7.518], [8.127, 0.423, 15.61], [9.252, 5.722, 12.102], [3.771, 1.853, 9.547], [9.636, 4.828, 10.874], [1.162, 5.887, 9.044], [8.703, 0.093, 11.77], [4.544, 5.439, 11.4], [1.236, 9.992, 9.295], [0.096, 3.456, 10.922], [4.566, 9.791, 5.243], [4.319, 6.324, 5.903], [10.078, 0.999, 11.836], [2.378, 5.841, 10.088], [6.96, 3.741, 22.025], [9.547, 1.988, 23.124], [4.297, 8.99, 23.116], [2.792, 3.665, 17.8], [9.549, 8.987, 23.121], [8.4, 0.241, 23.549], [5.551, 5.489, 21.54], [2.829, 5.49, 21.736], [1.713, 3.741, 22.027], [5.243, 5.73, 19.522], [1.57, 3.59, 19.811], [0.299, 1.924, 19.397], [9.546, 5.486, 23.123], [5.591, 3.743, 23.5], [6.385, 5.44, 17.791], [1.504, 1.973, 17.723], [0.341, 7.243, 23.49], [3.71, 6.888, 19.746], [9.598, 0.661, 18.255], [1.714, 7.241, 22.02], [10.381, 8.263, 16.899], [8.399, 3.741, 23.551], [1.511, 5.32, 17.856], [0.34, 3.736, 23.497], [7.628, 6.424, 15.69], [1.588, 0.421, 19.873], [3.114, 5.553, 15.041], [2.917, 0.383, 18.322], [4.093, 2.04, 17.815], [6.962, 7.236, 22.021], [4.233, 3.975, 19.255], [2.826, 1.993, 21.74], [2.31, 9.106, 17.836], [9.097, 4.185, 16.687], [4.984, 7.902, 17.913], [0.302, 1.983, 21.541], [5.466, 2.144, 19.328], [8.081, 5.487, 21.73], [6.627, 7.257, 19.984], [5.548, 1.999, 21.54], [6.964, 0.241, 22.022], [2.826, 8.991, 21.728], [2.584, 7.186, 18.148], [5.59, 0.242, 23.488], [7.708, 0.479, 17.671], [5.843, 9.049, 19.324], [8.4, 7.233, 23.549], [9.516, 3.478, 19.42], [8.076, 1.992, 21.735], [3.15, 7.244, 23.547], [10.285, 6.349, 14.87], [4.297, 1.992, 23.126], [1.164, 7.11, 19.712], [1.711, 0.24, 22.022], [9.058, 5.972, 18.84], [3.15, 0.239, 23.547], [2.04, 7.081, 15.832], [0.299, 8.992, 21.536], [5.591, 7.241, 23.492], [5.671, 6.772, 16.427], [7.98, 4.303, 18.432], [3.15, 3.744, 23.557], [4.298, 5.491, 23.126], [0.292, 5.281, 19.456], [5.549, 8.986, 21.533], [6.935, 2.399, 17.814], [4.411, 0.155, 19.567], [6.697, 3.836, 19.947], [0.306, 5.486, 21.543], [2.789, 3.794, 15.7], [0.34, 0.236, 23.495], [8.073, 8.988, 21.739], [4.69, -0.41, 15.692], [5.568, -0.11, 17.105], [8.352, 4.382, 14.235], [4.713, 8.425, 15.357], [6.288, 3.057, 14.554], [6.87, 0.485, 19.725], [8.922, 5.324, 15.444], [7.087, 6.541, 13.195], [9.672, 8.511, 19.212], [8.886, 8.244, 9.527], [3.148, 0.214, 15.918], [5.74, 0.497, 14.49], [0.316, 7.667, 12.472], [7.527, 9.081, 18.185], [2.418, 5.927, 12.911], [2.155, 1.777, 11.666], [5.096, 5.654, 14.697], [7.252, 8.755, 14.116], [0.4, 0.144, 16.057]]}, "run_times": ["melt and quench of 2 cells with the learned potential PET-MAD, 64 runs (163 atoms): 2,560 to 5,248 s each on 4 vCPUs (AMD EPYC, Intel Xeon).", "r²SCAN relaxation, 128 runs (163 atoms): 107 to 1,574 s each on 16 vCPUs (AMD EPYC, Intel Xeon).", "HSE06 single point, 4 runs (163 atoms): 439 to 1,027 s each on 16 vCPUs (AMD EPYC, Intel Xeon)."]}